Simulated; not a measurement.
{"formula": "CoGaAlO4", "space_group": "P4_122", "property": "altermagnetism and spin splitting", "method": {"name": "r²SCAN+U (U = 2.3 eV on Co)", "program": "dft", "known_error": "Its classing of a given order agreed with a second analysis for all 137 antiferromagnets in our tests, and r²SCAN overstated the largest splitting by 40% in the one metal that we set against photoemission (Yang et al., arXiv:2405.12575)."}, "notes": ["These values belong to the calculated collinear order, which may well not be the real one, and another order would have others.", "The remaining notes are on the crystal's structure and ground state.", "In our tests on oxides, the gap in r²SCAN with a U missed measured ones by 0.5 eV on average, and was about as often too wide as too narrow.", "r²SCAN+U can choose the wrong magnetic order, or give one to a crystal that really has none."], "caution": "Some of these results are doubtful; see the notes after them.", "structure": {"cell": {"a": 5.824, "c": 8.22}, "sites": [["Co", "4c", 0.2498, 0.2498, 0.375], ["Ga", "4a", 0, 0.2556, 0], ["Al", "4b", 0.5, 0.2558, 0], ["O", "8d", 0.0319, 0.258, 0.7589], ["O", "8d", 0.2582, 0.4778, 0.9826]], "relaxed_in": "r²SCAN+U (U = 2.3 eV on Co)", "starting_structure": "a calculated one from the Open Quantum Materials Database"}, "values": {"is_altermagnet": true, "largest_spin_moment_within_a_sphere_μB": 2.51, "wave_type": "d", "mean_splitting_in_the_top_1_eV_of_filled_states_eV": 0.007, "mean_splitting_in_the_bottom_1_eV_of_empty_states_eV": 0.003, "largest_splitting_in_those_filled_states_eV": 0.067, "is_clearly_below_other_sorts_of_order": false, "best_other_order_less_best_altermagnet_meV_per_magnetic_atom": 0.0}, "ground_state": {"method": "r²SCAN+U", "program": "dft", "energy_above_hull_meV_per_atom": 4, "magnetic_order": "antiferromagnetic"}, "notes_on_the_results": {"notes": ["In the calculated order, spins are opposed in all of the Co–Co pairs at 3.56 Å. The real crystal's pattern can be another.", "It is an altermagnet, of d-wave type. No translation or inversion takes one spin's atoms to the other's, but a fourfold screw rotation does. So the two spins' bands are split, with a sign that changes across two surfaces through Γ. Of the orders that were searched, the best that isn't an altermagnet lies within 0.5 meV per Co of it, which is too close to rank. That compares the best order of each sort on the structure and k-points of the search's rougher runs, and so leaves out what each gains by relaxing. An order that alternates from cell to cell is no altermagnet. For each of the 5 distinct ways to double the cell, the one that is most like this order was also run, with no atom moved from this order's own relaxed structure. The lowest of those, which alternates across the (100) planes, lies within 0.5 meV per Co of it, which is too close to rank. The energy that is given for the best other order counts the lowest of the doubled cells too.", "The splittings leave out spin–orbit coupling, and are between each band and the same band of the other spin at its k-point. A mean splitting is over a mesh of 251 k-points that is skewed to keep off the planes where symmetry allows no splitting. The largest splitting found in the top 1 eV of the filled states is 0.067 eV, between −0.77 and −0.70 eV from the valence top, at a point near k = (0.31, 0.23, 0.02). Bands are paired in order of energy, which understates a splitting where they cross. Here k is in the reciprocal axes of the conventional cell."]}, "run_times": {"this_property": ["r²SCAN+U single point with band energies (28 atoms, 150 k-points, bands at 125 k-points, spin-polarised): 90 s on 16 vCPUs (AMD EPYC).", "r²SCAN+U single point, 6 runs (spin-polarised): from 16 s (28 atoms, 64 k-points) to 41 s (56 atoms, 32 k-points) on 16 vCPUs (AMD EPYC), summing to 2.7 min.", "Together these used 67 vCPU-minutes."]}}